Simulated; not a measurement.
{"formula": "Sc4NiIr3", "space_group": "I4/mmm", "property": "relaxed structure and formation energy", "method": {"name": "r²SCAN", "program": "our DFT code", "known_error": "On magnetic metals in our tests, it missed measured formation enthalpies by 0.08 eV per atom and volumes by 2% on average. Its competing phases and elements may have used one too. Put on one zero, their energies agreed within 0.13 meV per atom in nine of ten, but about one magnetic run in fifty ended in another state."}, "notes": ["A learned potential took the relaxation's first steps, and DFT finished it. No distortion of lower symmetry was looked for, except any that an order of spins or orbitals brings, so the crystal may be unstable against one.", "The values with spin–orbit coupling rest on a further run, with no atom moved and the spins started along c. All the others leave it out. In our tests on six compounds, our DFT code and VASP differed by 0.01 eV per atom on average in the coupling's effect on the formation energy.", "The hull is built from a list of measured and predicted phases of these elements, in the same method. Most of those were relaxed by a learned potential and then loosely by DFT, which in a few left the potential's cell as it was.", "In our tests the cohesive energies of 22 transition metals missed by 0.4 eV per atom on average, and a compound carries its elements' errors in proportion.", "The states at the Fermi level are averaged over about 0.1 eV.", "A label such as Ir1 counts that element's sites, in the structure's order.", "The formation energy is relative to hcp Sc (ferromagnetic in r²SCAN, unlike the real metal; the moments lower it by about 40 meV per atom), ferromagnetic fcc Ni and fcc Ir.", "Our list of phases has no other structure of this formula, so none was compared."], "caution": "Some of these results are doubtful; see the notes after them.", "values": {"formation_energy_eV_per_atom": -0.971, "energy_above_hull_meV_per_atom": 3, "cohesive_energy_eV_per_atom": 6.24, "band_gap_eV": 0.0, "states_at_fermi_level_per_eV_per_atom": 0.4, "unenhanced_sommerfeld_coefficient_mJ_per_K2_per_mol_of_atoms": 0.94, "density_g_per_cm3": 10.33, "volume_Å3_per_atom": 16.38, "magnetic_order": "antiferromagnetic", "kind_of_order_is_decided_in_this_method": false, "net_moment_μB_per_formula_unit": 0.0, "formation_energy_with_spin_orbit_eV_per_atom": -0.956, "band_gap_with_spin_orbit_eV": 0.0, "states_at_fermi_level_with_spin_orbit_per_eV_per_atom": 0.42, "dimensions_of_bonding": 3, "is_polar": false, "nearest_neighbours_Å": {"Sc–Ir": 2.76, "Sc–Ni": 2.76}, "neighbours": {"Sc": "2 Ni at 2.76 Å, 6 Ir (2 at 2.76, 2 at 2.77 and 2 at 2.79 Å) and 6 Sc (4 at 3.18, 1 at 3.22 and 1 at 3.28 Å)", "Ni": "8 Sc at 2.76 Å and 6 Ir (4 at 3.18 and 2 at 3.24 Å)", "Ir1": "8 Sc at 2.76 Å, 4 Ni at 3.18 Å and 2 Ir at 3.26 Å", "Ir2": "8 Sc (4 at 2.77 and 4 at 2.79 Å), 5 Ir (4 at 3.18 and 1 at 3.26 Å) and 1 Ni at 3.24 Å"}, "lowest_mixture_of_other_formulas": [{"formula": "ScIr", "space_group": "Pm-3m", "share_of_atoms": 0.5, "formation_energy_eV_per_atom": -1.122, "structure_is_from": "the Materials Project"}, {"formula": "Sc2NiIr", "space_group": "Fm-3m", "share_of_atoms": 0.5, "formation_energy_eV_per_atom": -0.826, "structure_is_from": "the Materials Project"}], "energy_above_that_mixture_meV_per_atom": 3}, "structure": {"cell": {"a": 4.492, "c": 12.987}, "sites": [["Sc", "8g", 0, 0.5, 0.1239], ["Ni", "2a", 0, 0, 0], ["Ir", "2b", 0, 0, 0.5], ["Ir", "4e", 0, 0, 0.2493]], "relaxed_in": "r²SCAN", "before_relaxation": {"source": "a calculated one from the Alexandria database", "space_group": "I4/mmm", "cell": {"a": 4.508, "c": 13.149}, "sites": [["Sc", "8g", 0, 0.5, 0.124], ["Ni", "2a", 0, 0, 0], ["Ir", "2b", 0, 0, 0.5], ["Ir", "4e", 0, 0, 0.2495]]}}, "notes_on_the_results": {"notes": ["The relaxed crystal is itself among the listed phases, one from Alexandria.", "The magnetic order is undecided, since the lowest states are too close to rank with confidence. Only some starts reach its moments, and DFT often gives such a metal moments that the real one lacks, so this one's may not be real."]}, "run_times": {"relaxation_and_ground_state": ["The learned potential PET-OMat, first guess at the structure, which DFT may not use (8 atoms): 10 s on 4 vCPUs (Intel Xeon).", "Our DFT code, r²SCAN single point, 9 runs: from 5 s (8 atoms, 243 k-points, light settings) to 26 s (16 atoms, 128 k-points, spin-polarised, light settings) on 4 vCPUs (AMD EPYC), summing to 1.9 min.", "Our DFT code, r²SCAN single point, 3 runs (16 atoms, spin-polarised): from 18 s (128 k-points, light settings) to 56 s (400 k-points) on 16 vCPUs (AMD EPYC), summing to 1.7 min.", "Our DFT code, r²SCAN relaxation (8 atoms, 256 k-points, 5 steps): 30 s on 4 vCPUs (AMD EPYC).", "Our DFT code, r²SCAN relaxation, 2 runs (5 steps): 9 s (8 atoms, 800 k-points) and 91 s (16 atoms, 400 k-points, spin-polarised) on 16 vCPUs (AMD EPYC).", "Our DFT code, r²SCAN single point with band energies (16 atoms, 400 k-points, bands at 285 k-points, spin-polarised): 97 s on 16 vCPUs (AMD EPYC).", "Our DFT code, r²SCAN single point with density of states (16 atoms, 100 k-points, 800-point k-mesh for the density of states, spin-polarised): 45 s on 16 vCPUs (AMD EPYC).", "Our DFT code, r²SCAN+SOC single point with density of states (16 atoms, 100 k-points, 800-point k-mesh for the density of states): 14 min on 16 vCPUs (AMD EPYC).", "Together these used 5.5 vCPU-hours."]}}